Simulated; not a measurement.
{"series": "A free film of a compound in the phase monoclinic (P2₁/c) with (100) faces, 6 layers of cations thick, at its crystal's own lattice, bare", "what_changes": "the compound", "about": "These values are gathered from the members' own records, and the series may have further members that aren't given here. A pair of members is compared in the methods that have both. The methods disagree on it if two put it in opposite orders, each by more than any stated margin, and it's otherwise too close to tell if one is within that margin. Signs are counted likewise. A percentage is null where the mean size is within the margin. Agreement between methods doesn't show that they're right.", "quantities": [{"quantity": "the mean surface energy of its two faces, in J/m²", "methods_and_checks": ["Single points, in VASP unless another code is named, on r²SCAN+rVV10 structures that the learned potential PET-MAD searched, at 0 K with static nuclei. One-shot HSE06 is HSE06's energy and levels on r²SCAN+rVV10's orbitals, without self-consistency. r²SCAN+rVV10's bare surface energies, as means over Wulff shapes, against 17 measured on oxides, nearly all by calorimetry on powders: 28% off on average (our mark is 25%), and 7 are too large in size; the changes between them are 79% off (mark 50%), and 37 of 49 go the right way. This missed our marks. The measurements disagree too: monoclinic ZrO2 has 3.45 J/m² by its heat of solution (Radha et al., 2009), and 1.93 by that of adsorbing water (Drazin and Castro, 2015). r²SCAN+rVV10's shifts of the outer atoms, against 18 from diffraction on TiO2, Al2O3, MgO and ZnO: 64% off on average (our mark is 40%), and 12 are too large in size; 16 of 18 have the right sign. This missed our marks. A search with twice the effort, from another seed, found a lower form, by over 0.02 J/m², in 0 of 40 bare films that keep their phase. The largest gain was 0.00 J/m², or 0% of their mean surface energy. The records give the forms so found, but a film with no such start may have missed as much."], "members": [{"member": "HfO2", "r²SCAN+rVV10": 2.202, "r²SCAN": 1.965, "PBEsol": 1.815, "LDA": 2.035, "one-shot HSE06": 1.826, "HSE06": 1.822}, {"member": "ZrO2", "r²SCAN+rVV10": 1.951, "r²SCAN": 1.731, "PBEsol": 1.597, "LDA": 1.818, "one-shot HSE06": 1.627, "HSE06": 1.624}, {"member": "Hf0.5Zr0.5O2", "r²SCAN+rVV10": 2.064, "r²SCAN": 1.836, "PBEsol": 1.697, "LDA": 1.917, "one-shot HSE06": 1.718, "HSE06": 1.715}], "agreement": {"margin": 0.02, "all methods": {"on_each_member's_sign": {"agree": 3, "disagree": 0}, "on_each_pair's_order": {"agree": 3, "disagree": 0}}, "r²SCAN against r²SCAN+rVV10": {"on_each_member's_sign": {"agree": 3, "disagree": 0}, "on_each_pair's_order": {"agree": 3, "disagree": 0}, "mean_difference": -0.228, "mean_absolute_difference_as_percent_of_the_mean_size": 11.0, "mean_absolute_difference_in_changes_between_members_as_percent_of_their_mean_size": 6.8}, "PBEsol against r²SCAN+rVV10": {"on_each_member's_sign": {"agree": 3, "disagree": 0}, "on_each_pair's_order": {"agree": 3, "disagree": 0}, "mean_difference": -0.369, "mean_absolute_difference_as_percent_of_the_mean_size": 17.8, "mean_absolute_difference_in_changes_between_members_as_percent_of_their_mean_size": 13.1}, "LDA against r²SCAN+rVV10": {"on_each_member's_sign": {"agree": 3, "disagree": 0}, "on_each_pair's_order": {"agree": 3, "disagree": 0}, "mean_difference": -0.149, "mean_absolute_difference_as_percent_of_the_mean_size": 7.2, "mean_absolute_difference_in_changes_between_members_as_percent_of_their_mean_size": 13.5}, "one-shot HSE06 against r²SCAN+rVV10": {"on_each_member's_sign": {"agree": 3, "disagree": 0}, "on_each_pair's_order": {"agree": 3, "disagree": 0}, "mean_difference": -0.349, "mean_absolute_difference_as_percent_of_the_mean_size": 16.8, "mean_absolute_difference_in_changes_between_members_as_percent_of_their_mean_size": 20.7}, "HSE06 against r²SCAN+rVV10": {"on_each_member's_sign": {"agree": 3, "disagree": 0}, "on_each_pair's_order": {"agree": 3, "disagree": 0}, "mean_difference": -0.352, "mean_absolute_difference_as_percent_of_the_mean_size": 17.0, "mean_absolute_difference_in_changes_between_members_as_percent_of_their_mean_size": 21.1}}}, {"quantity": "the film's energy over the compound's usual crystal, in meV per cation", "methods_and_checks": ["Single points, in VASP unless another code is named, on r²SCAN+rVV10 structures that the learned potential PET-MAD searched, at 0 K with static nuclei. One-shot HSE06 is HSE06's energy and levels on r²SCAN+rVV10's orbitals, without self-consistency. r²SCAN+rVV10's bare surface energies, as means over Wulff shapes, against 17 measured on oxides, nearly all by calorimetry on powders: 28% off on average (our mark is 25%), and 7 are too large in size; the changes between them are 79% off (mark 50%), and 37 of 49 go the right way. This missed our marks. The measurements disagree too: monoclinic ZrO2 has 3.45 J/m² by its heat of solution (Radha et al., 2009), and 1.93 by that of adsorbing water (Drazin and Castro, 2015). r²SCAN+rVV10's shifts of the outer atoms, against 18 from diffraction on TiO2, Al2O3, MgO and ZnO: 64% off on average (our mark is 40%), and 12 are too large in size; 16 of 18 have the right sign. This missed our marks. A search with twice the effort, from another seed, found a lower form, by over 0.02 J/m², in 0 of 40 bare films that keep their phase. The largest gain was 0.00 J/m², or 0% of their mean surface energy. The records give the forms so found, but a film with no such start may have missed as much."], "members": [{"member": "HfO2", "r²SCAN+rVV10": 623.1, "r²SCAN": 556.0, "PBEsol": 513.6, "LDA": 575.8, "one-shot HSE06": 516.7, "HSE06": 515.5}, {"member": "ZrO2", "r²SCAN+rVV10": 562.1, "r²SCAN": 498.7, "PBEsol": 460.1, "LDA": 523.7, "one-shot HSE06": 468.5, "HSE06": 468.0}, {"member": "Hf0.5Zr0.5O2", "r²SCAN+rVV10": 589.2, "r²SCAN": 524.0, "PBEsol": 484.4, "LDA": 547.3, "one-shot HSE06": 490.3, "HSE06": 489.4}], "agreement": {"margin": 3.0, "all methods": {"on_each_member's_sign": {"agree": 3, "disagree": 0}, "on_each_pair's_order": {"agree": 3, "disagree": 0}}, "r²SCAN against r²SCAN+rVV10": {"on_each_member's_sign": {"agree": 3, "disagree": 0}, "on_each_pair's_order": {"agree": 3, "disagree": 0}, "mean_difference": -65.2, "mean_absolute_difference_as_percent_of_the_mean_size": 11.0, "mean_absolute_difference_in_changes_between_members_as_percent_of_their_mean_size": 6.1}, "PBEsol against r²SCAN+rVV10": {"on_each_member's_sign": {"agree": 3, "disagree": 0}, "on_each_pair's_order": {"agree": 3, "disagree": 0}, "mean_difference": -105.0, "mean_absolute_difference_as_percent_of_the_mean_size": 17.8, "mean_absolute_difference_in_changes_between_members_as_percent_of_their_mean_size": 12.3}, "LDA against r²SCAN+rVV10": {"on_each_member's_sign": {"agree": 3, "disagree": 0}, "on_each_pair's_order": {"agree": 3, "disagree": 0}, "mean_difference": -42.5, "mean_absolute_difference_as_percent_of_the_mean_size": 7.2, "mean_absolute_difference_in_changes_between_members_as_percent_of_their_mean_size": 14.6}, "one-shot HSE06 against r²SCAN+rVV10": {"on_each_member's_sign": {"agree": 3, "disagree": 0}, "on_each_pair's_order": {"agree": 3, "disagree": 0}, "mean_difference": -99.6, "mean_absolute_difference_as_percent_of_the_mean_size": 16.8, "mean_absolute_difference_in_changes_between_members_as_percent_of_their_mean_size": 21.0}, "HSE06 against r²SCAN+rVV10": {"on_each_member's_sign": {"agree": 3, "disagree": 0}, "on_each_pair's_order": {"agree": 3, "disagree": 0}, "mean_difference": -101.0, "mean_absolute_difference_as_percent_of_the_mean_size": 17.0, "mean_absolute_difference_in_changes_between_members_as_percent_of_their_mean_size": 22.1}}}, {"quantity": "the film's gap, in eV", "methods_and_checks": ["Single points, in VASP unless another code is named, on r²SCAN+rVV10 structures that the learned potential PET-MAD searched, at 0 K with static nuclei. One-shot HSE06 is HSE06's energy and levels on r²SCAN+rVV10's orbitals, without self-consistency. The crystals' ionisation energies in HSE06, one-shot or self-consistent, against 9 from photoemission on oxides and GaN: 7% off on average (our mark is 10%), and 3 are too large in size; the changes between them are 71% off (mark 50%), and 24 of 27 go the right way. This missed our marks. A search with twice the effort, from another seed, found a lower form, by over 0.02 J/m², in 0 of 40 bare films that keep their phase. The largest gain was 0.00 J/m², or 0% of their mean surface energy. The records give the forms so found, but a film with no such start may have missed as much. One-shot gaps are wider than self-consistent ones by 10% in TiO2, 32% in CeO2, and within 5% of them in our other compounds that had both."], "members": [{"member": "HfO2", "r²SCAN+rVV10": 4.19, "one-shot HSE06": 5.38, "HSE06": 5.25}, {"member": "ZrO2", "r²SCAN+rVV10": 3.94, "one-shot HSE06": 5.1, "HSE06": 4.99}, {"member": "Hf0.5Zr0.5O2", "r²SCAN+rVV10": 3.99, "one-shot HSE06": 5.17, "HSE06": 5.05}], "agreement": {"margin": 0.05, "all methods": {"on_each_member's_sign": {"agree": 3, "disagree": 0}, "on_each_pair's_order": {"agree": 2, "disagree": 0, "too_close_to_tell": 1}}, "one-shot HSE06 against r²SCAN+rVV10": {"on_each_member's_sign": {"agree": 3, "disagree": 0}, "on_each_pair's_order": {"agree": 2, "disagree": 0, "too_close_to_tell": 1}, "mean_difference": 1.18, "mean_absolute_difference_as_percent_of_the_mean_size": 29.1, "mean_absolute_difference_in_changes_between_members_as_percent_of_their_mean_size": 12.0}, "HSE06 against r²SCAN+rVV10": {"on_each_member's_sign": {"agree": 3, "disagree": 0}, "on_each_pair's_order": {"agree": 2, "disagree": 0, "too_close_to_tell": 1}, "mean_difference": 1.06, "mean_absolute_difference_as_percent_of_the_mean_size": 26.2, "mean_absolute_difference_in_changes_between_members_as_percent_of_their_mean_size": 4.0}}}, {"quantity": "the crystal's ionisation energy through the film's faces, as their mean, in eV", "methods_and_checks": ["Single points, in VASP unless another code is named, on r²SCAN+rVV10 structures that the learned potential PET-MAD searched, at 0 K with static nuclei. One-shot HSE06 is HSE06's energy and levels on r²SCAN+rVV10's orbitals, without self-consistency. The crystals' ionisation energies in HSE06, one-shot or self-consistent, against 9 from photoemission on oxides and GaN: 7% off on average (our mark is 10%), and 3 are too large in size; the changes between them are 71% off (mark 50%), and 24 of 27 go the right way. This missed our marks. A search with twice the effort, from another seed, found a lower form, by over 0.02 J/m², in 0 of 40 bare films that keep their phase. The largest gain was 0.00 J/m², or 0% of their mean surface energy. The records give the forms so found, but a film with no such start may have missed as much. One-shot gaps are wider than self-consistent ones by 10% in TiO2, 32% in CeO2, and within 5% of them in our other compounds that had both."], "members": [{"member": "HfO2", "r²SCAN+rVV10": 7.94, "one-shot HSE06": 8.67, "HSE06": 8.68}, {"member": "ZrO2", "r²SCAN+rVV10": 7.78, "one-shot HSE06": 8.51, "HSE06": 8.52}, {"member": "Hf0.5Zr0.5O2", "r²SCAN+rVV10": 7.83, "one-shot HSE06": 8.56, "HSE06": 8.57}], "agreement": {"margin": 0.05, "all methods": {"on_each_member's_sign": {"agree": 3, "disagree": 0}, "on_each_pair's_order": {"agree": 2, "disagree": 0, "too_close_to_tell": 1}}, "one-shot HSE06 against r²SCAN+rVV10": {"on_each_member's_sign": {"agree": 3, "disagree": 0}, "on_each_pair's_order": {"agree": 2, "disagree": 0, "too_close_to_tell": 1}, "mean_difference": 0.73, "mean_absolute_difference_as_percent_of_the_mean_size": 9.3, "mean_absolute_difference_in_changes_between_members_as_percent_of_their_mean_size": 0.0}, "HSE06 against r²SCAN+rVV10": {"on_each_member's_sign": {"agree": 3, "disagree": 0}, "on_each_pair's_order": {"agree": 2, "disagree": 0, "too_close_to_tell": 1}, "mean_difference": 0.74, "mean_absolute_difference_as_percent_of_the_mean_size": 9.4, "mean_absolute_difference_in_changes_between_members_as_percent_of_their_mean_size": 0.0}}}, {"quantity": "the mean surface stress, in N/m", "methods_and_checks": ["Single points, in VASP unless another code is named, on r²SCAN+rVV10 structures that the learned potential PET-MAD searched, at 0 K with static nuclei. One-shot HSE06 is HSE06's energy and levels on r²SCAN+rVV10's orbitals, without self-consistency. It hasn't been checked against measurements. A search with twice the effort, from another seed, found a lower form, by over 0.02 J/m², in 0 of 40 bare films that keep their phase. The largest gain was 0.00 J/m², or 0% of their mean surface energy. The records give the forms so found, but a film with no such start may have missed as much."], "members": [{"member": "HfO2", "r²SCAN+rVV10": 0.23}, {"member": "ZrO2", "r²SCAN+rVV10": 0.04}, {"member": "Hf0.5Zr0.5O2", "r²SCAN+rVV10": 0.11}]}]}